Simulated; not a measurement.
{"formula": "CeGdGa2I2", "space_group": "P3m1", "property": "one free layer's structure and bands, and the energy to peel it off the crystal", "method": {"name": "r²SCAN+rVV10, with HSE06 for the gap that is marked so", "program": "dft", "known_error": "Layers with moments or a Hubbard U are all but untested against measurement, and in our tests of r²SCAN+rVV10 on others its exfoliation energies lay within the wide scatter of measurements for three crystals and 35% under the one measurement for a fourth, the gaps of 11 monolayers were on average a fifth narrower than tunnelling spectra give on a substrate (which itself narrows them), and the ionisation energies of three dichalcogenides were within 0.15 eV of the usual values on a substrate, so that with the narrow gaps their affinities came out 0.4 to 0.6 eV too large, while wide-gap BN's ionisation energy was 1.5 eV too small. Those tests were all without HSE06."}, "notes": ["The gap is called direct or indirect in the zone of the layer's magnetic cell.", "X lies along the layer's a, and Y along its b.", "The f electrons may fill other orbitals in each run in HSE06, which isn't checked, so those gaps are less sure.", "The layer is polar, so its ionisation energies and affinities are for its lower face and then its upper one, by the heights in its structure.", "The layer's values leave out spin–orbit coupling, which can narrow a gap by several tenths of an eV, and move its edges, where they have I states.", "The free layer keeps the order of spins that it has within the crystal, and no other was tried.", "Without a Hubbard U, r²SCAN can turn an insulating oxide or halide with moments into a metal, so the real layer may have a much wider gap.", "With f moments and little or no gap, the free layer can settle with other f orbitals filled than the crystal has, which isn't checked directly, and which probably made an exfoliation energy about 75% too large in one test.", "The shortest contact between the crystal's layers is I–I.", "The layer was relaxed with about 14 Å of vacuum between its images, keeping its symmetry, and wasn't tested for distortions or unstable vibrations. Its cell is converged to about 0.3% by its stress, with any steps made between relaxations in fixed cells.", "The space group and the ground state are the bulk crystal's, as are the sizes of the errors in the later notes, though their warnings about the method hold for the layer too.", "The remaining notes are on the crystal's structure and ground state.", "r²SCAN leaves the 4f electron of trivalent Ce at the Fermi level, which can make an insulator a metal. A partly filled 4f shell has several states in r²SCAN, and a calculation can end in one that is up to 0.1 eV per atom above the lowest.", "Without a U, r²SCAN+rVV10 can turn an insulating oxide or halide with moments into a metal.", "r²SCAN+rVV10 can give a metal moments that are too large, or that the real one lacks, and can choose the wrong order."], "caution": "Some of these results are doubtful; see the notes after them.", "structure": {"free_layer": {"layer_group_in_its_standard_setting": "p3m1", "cell": {"a": 4.235, "b": 7.351, "gamma": 90.0}, "columns": ["element", "x", "y", "height_Å", "moment_within_its_sphere_μB"], "atoms": [["Ce", 0.0, 0.3333, -2.01, 1.05], ["Ce", 0.5, 0.8333, -2.01, -1.05], ["Gd", 0.0, 0.3317, 2.13, 7.12], ["Gd", 0.5, 0.8317, 2.13, -7.12], ["Ga", 0.0, 0.6659, -0.208, 0.01], ["Ga", 0.5, 0.1659, -0.208, -0.01], ["Ga", 0.0, 0.9994, 0.421, 0.01], ["Ga", 0.5, 0.4994, 0.421, -0.01], ["I", 0.0, 0.0002, -4.135, 0.0], ["I", 0.5, 0.5002, -4.135, 0.0], ["I", 0.0, 0.6647, 4.135, 0.01], ["I", 0.5, 0.1647, 4.135, -0.01]], "relaxed_in": "r²SCAN+rVV10"}, "bulk_crystal": {"cell": {"a": 4.239, "c": 11.654}, "sites": [["Ce", "1a", 0, 0, 0], ["Gd", "1a", 0, 0, 0.3547], ["Ga", "1b", "1/3", "2/3", 0.1543], ["Ga", "1c", "2/3", "1/3", 0.2083], ["I", "1b", "1/3", "2/3", 0.5261], ["I", "1c", "2/3", "1/3", 0.8181]], "relaxed_in": "r²SCAN+rVV10", "starting_structure": "a calculated one from the Open Quantum Materials Database"}}, "values": {"exfoliation_energy_meV_per_Å2": 14.3, "exfoliation_energy_meV_per_atom": 37, "layer_band_gap_eV": 0.1, "layer_gap_is_direct": false, "layer_least_direct_gap_eV": 0.3, "layer_valence_top_at": "a point 0.2 of the way from Γ to X", "layer_conduction_bottom_at": "S", "layer_band_gap_hse06_eV": 0.17, "layer_ionisation_energy_eV": [4.47, 4.45], "layer_electron_affinity_eV": [4.37, 4.35], "layer_step_in_vacuum_level_eV": 0.02, "layer_magnetic_order": "antiferromagnetic", "layer_thickness_between_outermost_nuclei_Å": 8.27, "layer_strain_when_freed_percent": 0.0, "layer_spacing_in_the_crystal_Å": 11.65, "shortest_contact_between_layers_Å": 4.19}, "ground_state": {"method": "r²SCAN+rVV10", "program": "dft", "energy_above_hull_meV_per_atom": 1, "magnetic_order": "antiferromagnetic"}, "notes_on_the_results": {"notes": ["Those differ slightly, which adds to the error of any difference between the runs, and can by itself fail a check.", "Where the edges lie is less sure than the gap, since other valleys may come close.", "In HSE06, by the DFT code, at the same positions and without spin–orbit coupling or a dipole correction, the layer's gap is 0.17 eV. The crystal's gap in HSE06 is 0.05 eV.", "In the DFT code's r²SCAN+rVV10, with no dipole correction, the layer's gap is 0.09 eV with spin–orbit coupling and none without. These runs didn't find the layer's own gap again, even without the coupling. The gaps alone don't show whether it has inverted the bands. The run with the coupling was started with the spins along the layer's normal.", "A gap from a run that may have left the layer's own state isn't given as a value.", "The cell given is the layer's magnetic one, with 2 times the area of its chemical cell.", "The remaining notes are on the crystal's structure and ground state.", "Spin–orbit coupling takes the ground state's density of states at the Fermi level from 0.07 to 0.00 per eV per atom."]}, "run_times": {"this_property": ["r²SCAN+rVV10 single point, 2 runs (12 atoms, 624 k-points, spin-polarised): 12 to 23 min each on 32 vCPUs.", "r²SCAN+rVV10 single point, 4 runs (12 atoms, spin-polarised): from 4.0 min (40 k-points, cell with vacuum) to 16 min (624 k-points) on 16 vCPUs, summing to 38 min.", "r²SCAN+rVV10 relaxation in a fixed cell, 3 runs (12 atoms, 104 k-points, spin-polarised, cell with vacuum): from 6.0 min (3 steps) to 11 min (4 steps) on 16 vCPUs, summing to 25 min.", "r²SCAN+rVV10 single point (12 atoms, 624 k-points, spin-polarised): 3.1 min on 16 vCPUs (Intel Xeon).", "r²SCAN+rVV10 single point, with its SCF unconverged (12 atoms, 624 k-points, spin-polarised): 23 min on 16 vCPUs (Intel Xeon).", "r²SCAN+rVV10 single point with band energies, 5 runs (12 atoms, spin-polarised): from 3.4 min (40 k-points, bands at 32 k-points, cell with vacuum) to 7.2 min (40 k-points, bands at 84 k-points, cell with vacuum) on 16 vCPUs (Intel Xeon), summing to 24 min.", "HSE06 single point with band energies, with its SCF unconverged, 4 runs (12 atoms, spin-polarised): from 98 s to 4.1 min (both of those: 48 k-points, bands at 2 k-points) on 32 vCPUs (Intel Xeon), summing to 11 min.", "PBEsol+U single point, 4 runs (12 atoms, spin-polarised): from 32 s to 4.4 min (both of those: 6 k-points, cell with vacuum) on 4 vCPUs, summing to 7.4 min.", "PBEsol+U search for the lowest filling of the orbitals, 2 runs (12 atoms, spin-polarised, light settings): 2.4 min (8 k-points) and 4.7 min (6 k-points, cell with vacuum) on 4 vCPUs.", "HSE06 single point with band energies, 11 runs (12 atoms, spin-polarised): from 6.5 min (15 k-points, bands at 1 k-point, cell with vacuum) to 48 min (15 k-points, bands at 27 k-points, cell with vacuum) on 32 vCPUs, summing to 3.7 h.", "r²SCAN+rVV10+SOC single point with band energies, 2 runs (12 atoms, 18 k-points): 40 min (bands at 13 k-points) and 2.2 h (with a search for the band edges over many further k-points) on 16 vCPUs (Intel Xeon).", "Together these used 219 vCPU-hours."]}}